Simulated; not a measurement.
{"guest": "Ta", "face": "CoSi(100)", "about": "Ta in place of Co, from the face inwards. That bears on whether it gathers at the face of a growing film of CoSi, or is buried in it. The face was cut from the crystal with a = 4.42 Å, with Co and Si outermost. In r²SCAN+rVV10 a thinner clean slab has a lower magnetic state, which isn't used.", "method": "Plane-wave PAW DFT in VASP 6.6.1, with its usual datasets at 450 eV. rev-vdW-DF2 made the structures, from the proposals of the learned potential PET-MAD. RPBE, BEEF-vdW and r²SCAN+rVV10 are single points on those, with all lengths scaled to each one's own lattice. The face is an ideal one, in a small cell with no other defect, and energies are electronic unless they say otherwise. The slab is Co40Si40, 9.7 Å thick with its lowest 24 atoms held, in a cell of 0.78 nm² by 23.3 Å. Its k-mesh is 3×3 for structures and 4×4 shifted for energies, which are extrapolated from a Gaussian smearing of 0.2 eV, and have a dipole correction. The slab's runs have no spin, and each state was tested for a magnet from one start in rev-vdW-DF2. Against rev-vdW-DF2's, lengths are +0.9% in RPBE, +0.3% in BEEF-vdW, -0.9% in r²SCAN+rVV10. The guest is counted from solid Ta, and the atom that it replaces from ferromagnetic solid Co, which needn't be in equilibrium with this compound.", "search": "One Co atom was replaced in each of 4 of its planes. At each site, PET-MAD relaxed 32 starts up to 1.5 Å off the site, and DFT the lowest one or two that stayed within 2.4 Å of it and left the other atoms on theirs. Any structure in which whole planes of the film had slid was set aside, even if lower, since these values are for the unfaulted film. The guest may be lower between the atoms, on top of the face, or where a neighbour has filled the site, none of which is sought here, and nor is any barrier.", "known_errors": ["Our check against measurements, mostly quoted ones, had only lone atoms in pure metals, with no halogen and only two on a lattice site. It added the interstitials' zero-point energies. For the deepest H's energy against the enthalpy of solution in the bulk, in 14 cases (H), rev-vdW-DF2 was off by a mean 0.11 eV (24% of their mean size), and by 21% in the changes between them, which met our mark. The first figure is 42% in RPBE, 52% in BEEF-vdW and 23% in r²SCAN+rVV10. For the face's state against the deepest, beside the enthalpy of segregation, in 15 cases (C, S, Si and H), rev-vdW-DF2 was off by a mean 0.29 eV (23% of their mean size), and by 56% in the changes between them, which missed our mark. The first figure is 25% in RPBE, 25% in BEEF-vdW and 30% in r²SCAN+rVV10. Those on a lattice site were off by 0.70 eV (50%) and 0.75 eV (79%), against measurements that we had marked beforehand as weak.", "In random samples, the differences between a case's states and tops moved by a mean 0.01 eV (1% of their mean size) and at most 0.10 eV, in 174 cases, with two more k-points each way in rev-vdW-DF2. Lone atoms' formation energies then moved by a mean 0.01 eV (1% of their mean size) and at most 0.14 eV, in 171 cases. The Bader charges' grid wasn't tested.", "Our DFT code, a second code with its own datasets, differed on the energies between states and tops by a mean 0.02 eV (1% of their mean size) and at most 0.14 eV, in 122 cases, and in r²SCAN+rVV10 by a mean 0.02 eV (1% of their mean size) and at most 0.15 eV, in 122 cases. It didn't repeat the formation energies.", "On lattice sites, a larger slab moved those differences in rev-vdW-DF2 by a mean 0.11 eV (13% of their mean size) and at most 0.53 eV, in 18 cases, and the formation energies by a mean 0.09 eV (5% of their mean size) and at most 0.59 eV, in 20 cases.", "Between the atoms, a larger slab moved those differences in rev-vdW-DF2 by a mean 0.08 eV (4% of their mean size) and at most 0.37 eV, in 9 cases, and the formation energies by a mean 0.05 eV (4% of their mean size) and at most 0.20 eV, in 9 cases.", "With three times the starts, on the same potential, 1 of 119 states and 1 of 15 tops were new or over 0.05 eV lower."], "sites": [{"site_under_the_outermost_atoms_Å": 0.1, "the_guest_lies": "in the site", "formation_energy_eV": {"rev-vdW-DF2": 1.63, "RPBE": 1.55, "BEEF-vdW": 1.57, "r²SCAN+rVV10": 1.4, "range": "0.23 eV, 15% of their mean size", "signs": "agree"}, "energy_over_that_at_4.3_Å_eV": {"rev-vdW-DF2": -0.98, "RPBE": -0.94, "BEEF-vdW": -0.99, "r²SCAN+rVV10": -1.41, "range": "0.47 eV, 44% of their mean size", "signs": "agree"}, "in_rev-vdW-DF2": {"move_off_the_site_Å": 0.51, "height_over_the_clean_face's_outermost_atoms_Å": 0.45, "nearest_neighbours_Å": {"Si": [2.48, 2.52, 2.54, 2.56, 2.74], "Co": [2.84, 2.95, 2.95]}, "bader_charge_e": 0.71, "largest_move_of_a_film_atom_Å": 0.19, "it_and_its_neighbours_Å": "Ta 0.00 0.00 0.45; Si -2.23 -0.12 -0.64; Si 0.91 2.32 0.06; Si 2.27 -0.14 -0.67; Si 0.89 -2.37 0.03; Si 0.07 -0.94 -2.12; Co -1.31 2.15 -0.87; Co -1.31 -2.28 -0.87; Co 0.91 1.21 -2.08"}}, {"site_under_the_outermost_atoms_Å": 0.9, "the_guest_lies": "in the site", "formation_energy_eV": {"rev-vdW-DF2": 0.94, "RPBE": 0.97, "BEEF-vdW": 1.05, "r²SCAN+rVV10": 0.83, "range": "0.22 eV, 23% of their mean size", "signs": "agree"}, "energy_over_that_at_4.3_Å_eV": {"rev-vdW-DF2": -1.67, "RPBE": -1.51, "BEEF-vdW": -1.51, "r²SCAN+rVV10": -1.98, "range": "0.47 eV, 28% of their mean size", "signs": "agree"}, "in_rev-vdW-DF2": {"move_off_the_site_Å": 0.44, "height_over_the_clean_face's_outermost_atoms_Å": -0.57, "nearest_neighbours_Å": {"Si": [2.56, 2.56, 2.57, 2.6, 2.65, 2.68], "Co": [2.69, 2.7, 2.75, 2.79]}, "bader_charge_e": 1.0, "largest_move_of_a_film_atom_Å": 0.75, "it_and_its_neighbours_Å": "Ta 0.00 0.00 -0.57; Si -2.34 -0.46 0.34; Si -0.57 2.45 -0.09; Si 1.63 1.16 -2.19; Si 2.52 -0.13 0.05; Si -0.76 -2.53 -0.41; Si 0.25 -1.11 -3.00; Co -1.89 -1.17 -2.10; Co 1.66 2.07 -0.08; Co 1.48 -2.27 -0.12; Co -0.63 1.02 -3.09"}}, {"site_under_the_outermost_atoms_Å": 3.0, "the_guest_lies": "in the site", "formation_energy_eV": {"rev-vdW-DF2": 2.06, "RPBE": 1.98, "BEEF-vdW": 2.06, "r²SCAN+rVV10": 2.15, "range": "0.17 eV, 8% of their mean size", "signs": "agree"}, "energy_over_that_at_4.3_Å_eV": {"rev-vdW-DF2": -0.56, "RPBE": -0.5, "BEEF-vdW": -0.5, "r²SCAN+rVV10": -0.67, "range": "0.17 eV, 30% of their mean size", "signs": "agree"}, "in_rev-vdW-DF2": {"move_off_the_site_Å": 0.23, "height_over_the_clean_face's_outermost_atoms_Å": -2.82, "nearest_neighbours_Å": {"Co": [2.5, 2.55, 2.65, 2.71, 2.79, 2.86], "Si": [2.52, 2.54, 2.55, 2.59, 2.6, 2.61, 2.83]}, "bader_charge_e": 0.98, "largest_move_of_a_film_atom_Å": 0.5, "it_and_its_neighbours_Å": "Ta 0.00 0.00 -2.82; Co 0.89 -1.30 -0.88; Si -2.41 0.04 -2.06; Si -1.39 -1.42 -4.40; Co -1.24 2.12 -2.12; Si 0.91 -2.38 -2.95; Si 0.96 2.40 -2.97; Si 0.03 0.83 -5.28; Si 2.49 -0.02 -2.04; Co -1.29 -2.21 -2.12; Co 2.12 0.87 -4.26; Co -2.20 0.87 -4.30; Si -0.01 0.93 -0.15; Co 0.92 -1.33 -5.18"}}, {"site_under_the_outermost_atoms_Å": 4.3, "the_guest_lies": "in the site", "formation_energy_eV": {"rev-vdW-DF2": 2.62, "RPBE": 2.48, "BEEF-vdW": 2.56, "r²SCAN+rVV10": 2.82, "range": "0.34 eV, 13% of their mean size", "signs": "agree"}, "in_rev-vdW-DF2": {"move_off_the_site_Å": 0.12, "height_over_the_clean_face's_outermost_atoms_Å": -4.23, "nearest_neighbours_Å": {"Si": [2.44, 2.5, 2.5, 2.52, 2.6, 2.61, 2.63], "Co": [2.65, 2.69, 2.69, 2.7, 2.71, 2.73]}, "bader_charge_e": 0.83, "largest_move_of_a_film_atom_Å": 0.29, "it_and_its_neighbours_Å": "Ta 0.00 0.00 -4.23; Si -1.40 1.40 -2.81; Si -2.30 -0.08 -5.22; Si 0.94 2.32 -4.36; Si 0.07 -0.91 -1.88; Si 0.99 -2.40 -4.38; Si 2.40 -0.11 -5.24; Si 0.09 -0.95 -6.68; Co 2.16 -0.94 -3.01; Co 0.96 1.29 -2.08; Co -2.19 -0.95 -3.00; Co -1.24 -2.18 -5.22; Co -1.25 2.18 -5.25; Co 0.97 1.25 -6.46"}}], "doubts": ["Some of these results are doubtful; see the notes after them."], "notes_on_the_results": {"doubts": ["The clean slab may be a magnet, as its test with spin gave no usable energy."]}, "run_times": ["rev-vdW-DF2 single points on a crystal at several volumes in VASP, 3 runs (1 to 8 atoms): 398 to 525 s each on 16 vCPUs (AMD EPYC).", "RPBE single points on a crystal at several volumes in VASP, 3 runs (1 to 8 atoms): 25 to 93 s each on 16 vCPUs (AMD EPYC).", "BEEF-vdW single points on a crystal at several volumes in VASP, 3 runs (1 to 8 atoms): 386 to 598 s each on 16 vCPUs (AMD EPYC).", "r²SCAN+rVV10 single points on a crystal at several volumes in VASP, 3 runs (1 to 8 atoms): 97 to 354 s each on 16 vCPUs (AMD EPYC).", "a search with the learned potential PET-MAD, 5 runs (80 atoms): 71 to 148 s each on 16 vCPUs (AMD EPYC).", "rev-vdW-DF2 relaxation of a slab in VASP, with the learned potential PET-MAD choosing the steps, 6 runs (80 atoms): 978 to 1,734 s each on 16 vCPUs (AMD EPYC, Intel Xeon).", "rev-vdW-DF2 single point on a slab in VASP, with Bader's charges by critic2, 5 runs (80 atoms): 791 to 1,069 s each on 16 vCPUs (AMD EPYC).", "RPBE, BEEF-vdW and r²SCAN+rVV10 single points on a slab in VASP, 5 runs (80 atoms): 2,099 to 6,558 s each on 16 vCPUs (AMD EPYC, Intel Xeon).", "rev-vdW-DF2 test for spin in VASP, 5 runs (80 atoms): 1,565 to 12,086 s each on 16 vCPUs (AMD EPYC, Intel Xeon)."]}